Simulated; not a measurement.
{"formula": "HfN", "space_group": "Fm-3m", "property": "Raman spectrum", "method": {"name": "harmonic modes at Γ, from force constants by perturbation theory in r²SCAN", "program": "The DFT code, with our own scripts for the modes and their symmetries", "known_error": "In our tests on 8 metals, half of 23 measured Raman lines were met within 2.1%, but three were 13 to 15% off."}, "notes": ["The k-points can move a metal's low modes far: in our tests a denser mesh raised one by half in one metal, and made a large imaginary one real in another.", "The values leave out spin–orbit coupling.", "The remaining notes are on the crystal's structure and ground state.", "A real form can lie above another if it is made at high pressure or temperature. DFT can also misrank two forms, as r²SCAN puts rutile above anatase, and hcp Co above bcc."], "caution": "The crystal's structure or ground state is in some doubt; see the notes after the results.", "values": {"lines_allowed_by_symmetry": 0, "strongest_line_cm-1": null, "strongest_line_percent_of_area": null, "strongest_line_efficiency_1e-9_per_cm_per_sr": 0, "total_efficiency_1e-9_per_cm_per_sr": 0, "lines": [], "optical_modes_by_where_symmetry_allows_them": {"infrared": "T1u"}}, "structure": {"cell": {"a": 4.525}, "sites": [["Hf", "4a", 0, 0, 0], ["N", "4b", 0.5, 0.5, 0.5]], "relaxed_in": "r²SCAN", "starting_structure": "a measured one from the Crystallography Open Database"}, "ground_state": {"method": "r²SCAN", "program": "dft", "energy_above_hull_meV_per_atom": 39, "magnetic_order": "none"}, "notes_on_the_results": {"notes": ["There is no first-order Raman line. Weaker scattering by pairs of phonons isn't calculated.", "A separate calculation of its harmonic spectrum, by frozen waves, found no imaginary mode at its own wavevectors.", "The remaining notes are on the crystal's structure and ground state.", "The crystal lies 39 meV per atom above another structure of this formula, one from OQMD in space group P6_3/mmc."]}, "run_times": {"this_property": ["r²SCAN DFPT Γ-point phonons with their ground state (2 atoms, 21×21×21 k-mesh): 15 s on 16 vCPUs (AMD EPYC)."]}}